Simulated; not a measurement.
{"formula": "CaNi6Sb4", "space_group": "P-6m2", "property": "Bader charges", "method": {"name": "r²SCAN, with Bader's analysis of the density", "program": "our DFT code", "known_error": "In our tests on over 100 crystals, our DFT code's and VASP's mean charges of an element differed by 0.01 e in the median, and by about 0.3 e at most, in perchlorates, where our DFT code's match a calculation with all the electrons."}, "notes": ["Sites are numbered by element in the order of the structure's list, and are given only where an element's atoms differ by 0.05 e or more.", "A Bader charge is not an oxidation state: in a salt it's usually smaller, and in an alloy it also counts how the atoms share the space.", "Our own script averages the atoms' charges, and gives any maximum of the density on a bond between two like atoms of a non-metal or metalloid to those atoms.", "Electrons between the atoms, as in an electride, count as an atom's unless the density has a maximum there.", "The values leave out spin–orbit coupling."], "values": {"mean_charges_e": {"Ca": 1.35, "Ni": -0.13, "Sb": -0.14}, "charges_of_unlike_sites_e": {"Ni1": -0.06, "Ni2": -0.2, "Sb1": -0.01, "Sb2": -0.19}, "mean_basin_volumes_Å3": {"Ca": 13.2, "Ni": 13.5, "Sb": 21.7}}, "structure": {"cell": {"a": 7.216, "c": 4.01}, "sites": [["Ca", "1a", 0, 0, 0], ["Ni", "3j", 0.5434, 0.4566, 0], ["Ni", "3k", 0.2091, 0.7909, 0.5], ["Sb", "1c", "1/3", "2/3", 0], ["Sb", "3k", 0.8138, 0.1862, 0.5]], "relaxed_in": "r²SCAN", "starting_structure": "a calculated one from the Alexandria database"}, "ground_state": {"method": "r²SCAN", "program": "our DFT code", "energy_above_hull_meV_per_atom": 92, "magnetic_order": "none"}, "run_times": {"this_property": ["Our DFT code, r²SCAN single point with Bader charges (11 atoms, 588 k-points): 31 s on 4 vCPUs (AMD EPYC)."]}}